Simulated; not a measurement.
{"formula": "RbTl2ReF8", "space_group": "P2/m", "property": "relaxed structure and formation energy", "method": {"name": "r²SCAN", "program": "our DFT code", "known_error": "On oxides and halides in our tests, it missed measured formation enthalpies by 0.07 eV per atom and volumes by 1% on average. Its competing phases and elements may have used any of our builds. Put on one zero, their energies agreed within 0.13 meV per atom in nine of ten, but about one magnetic run in fifty ended in another state."}, "notes": ["A learned potential took the relaxation's first steps, and DFT finished it. No distortion of lower symmetry was looked for, except any that an order of spins or orbitals brings, so the crystal may be unstable against one.", "The values with spin–orbit coupling rest on a further run, with no atom moved and the spins started along c. All the others leave it out. In our tests on six compounds, our DFT code and VASP differed by 0.01 eV per atom on average in the coupling's effect on the formation energy.", "The hull is built from a list of measured and predicted phases of these elements, in the same method. Most of those were relaxed by a learned potential and then loosely by DFT, which in a few left the potential's cell as it was.", "In our tests the cohesive energies of 22 transition metals missed by 0.4 eV per atom on average, and a compound carries its elements' errors in proportion.", "Without spin–orbit coupling, which lowers free atoms of Tl, Pb, Bi and Po, the cohesive energy is too high.", "A label such as F1 counts that element's sites, in the structure's order.", "The formation energy is relative to bcc Rb, hcp Tl, hcp Re and F₂ molecules.", "Our list of phases has no other structure of this formula, so none was compared.", "Its gap is called direct or indirect in the zone of the magnetic cell, which is twice as large as the crystal's primitive cell and folds its bands.", "The magnetic orders were compared without spin–orbit coupling, which is strong on Re, and can change which is lowest.", "r²SCAN can choose the wrong magnetic order, or give one to a crystal that really has none."], "caution": "Some of these results are doubtful; see the notes after them.", "values": {"formation_energy_eV_per_atom": -2.335, "energy_above_hull_meV_per_atom": 72, "cohesive_energy_eV_per_atom": 3.96, "band_gap_eV": 0.5, "gap_is_direct": true, "least_direct_gap_eV": 0.5, "density_g_per_cm3": 5.54, "volume_Å3_per_atom": 20.79, "magnetic_order": "antiferromagnetic", "kind_of_order_is_decided_in_this_method": true, "net_moment_μB_per_formula_unit": 0.0, "formation_energy_with_spin_orbit_eV_per_atom": -2.304, "band_gap_with_spin_orbit_eV": 0.54, "dimensions_of_bonding": 3, "is_polar": false, "nearest_neighbours_Å": {"Re–F": 1.87, "Tl–F": 2.43, "Rb–F": 2.83}, "neighbours": {"Rb": "8 F (2 at 2.83, 4 at 2.98 and 2 at 3.04 Å)", "Tl": "2 F at 2.43 Å (75° apart) [4 more F at 3.05 to 3.13 Å]", "Re": "6 F (2 at 1.87 and 4 at 1.91 Å) [ReF₆ octahedron, angles 84 to 96°]", "F1": "2 Tl at 2.43 Å (105° apart) and 2 Rb at 2.83 and 3.04 Å", "F2": "1 Re at 1.87 Å", "F3": "1 Re at 1.91 Å and 1 Rb at 2.98 Å"}, "shortest_distances_of_other_pairs_Å": {"Tl–Tl": 3.85}, "lowest_mixture_of_other_formulas": [{"formula": "Rb2ReF7", "space_group": "Pmmn", "share_of_atoms": 0.417, "formation_energy_eV_per_atom": -2.76, "structure_is_by_analogy": true}, {"formula": "Tl2ReF7", "space_group": "C2/c", "share_of_atoms": 0.417, "formation_energy_eV_per_atom": -2.265, "structure_is_from": "Alexandria"}, {"formula": "TlF", "space_group": "Pbcm", "share_of_atoms": 0.167, "formation_energy_eV_per_atom": -1.882, "structure_is_from": "the Materials Project"}], "energy_above_that_mixture_meV_per_atom": 72}, "structure": {"cell": {"a": 4.677, "b": 8.223, "c": 6.523, "beta": 95.96}, "sites": [["Rb", "1a", 0, 0, 0], ["Tl", "2l", 0.5, 0.234, 0.5], ["Re", "1b", 0, 0.5, 0], ["F", "2m", 0.4884, 0, 0.7273], ["F", "2n", 0.3532, 0.5, 0.1626], ["F", "4o", 0.1129, 0.3272, 0.8302]], "relaxed_in": "r²SCAN", "before_relaxation": {"source": "a calculated one from the Alexandria database", "space_group": "P2/m", "cell": {"a": 4.838, "b": 8.36, "c": 6.581, "beta": 96.65}, "sites": [["Rb", "1a", 0, 0, 0], ["Tl", "2l", 0.5, 0.2325, 0.5], ["Re", "1b", 0, 0.5, 0], ["F", "2m", 0.4988, 0, 0.7306], ["F", "2n", 0.3505, 0.5, 0.1631], ["F", "4o", 0.1057, 0.3306, 0.8234]]}}, "notes_on_the_results": {"notes": ["Spin–orbit coupling changes the gap by at most a third, and on average narrows the direct gaps by under a third of the least one, so the bands are taken not to be inverted by it.", "Without a U, the gap in r²SCAN of a compound with moments on an open d shell can be several times too narrow."]}, "run_times": {"relaxation_and_ground_state": ["The learned potential PET-MAD, first guess at the structure, which DFT may not use (12 atoms): 10 s on 4 vCPUs (AMD EPYC).", "Our DFT code, r²SCAN single point, 6 runs (12 atoms): from 13 s (48 k-points, light settings) to 20 s (48 k-points, spin-polarised, light settings) on 4 vCPUs (Intel Xeon), summing to 1.7 min.", "Our DFT code, r²SCAN single point, 11 runs (spin-polarised): from 6 s (24 atoms, 24 k-points, light settings) to 29 s (12 atoms, 192 k-points) on 16 vCPUs (Intel Xeon), summing to 2.8 min.", "Our DFT code, r²SCAN relaxation (12 atoms, 84 k-points, spin-polarised, 6 steps): 17 s on 16 vCPUs (Intel Xeon).", "Our DFT code, r²SCAN single point with band energies, 3 runs (24 atoms, spin-polarised): from 23 s (24 k-points, bands at 12 k-points) to 69 s (96 k-points, bands at 99 k-points) on 16 vCPUs (Intel Xeon), summing to 2.3 min.", "Our DFT code, r²SCAN+SOC single point with band energies, 2 runs (24 atoms, 24 k-points): 60 s (bands at 12 k-points) and 94 s (with a search for the band edges over many further k-points) on 16 vCPUs (Intel Xeon).", "Together these used 2.2 vCPU-hours."]}}